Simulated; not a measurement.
{"formula": "LiAsSe2", "space_group": "Cc", "property": "Bader charges", "method": {"name": "r²SCAN, with Bader's analysis of the density", "program": "our DFT code", "known_error": "In our tests on over 100 crystals, our DFT code's and VASP's mean charges of an element differed by 0.01 e in the median, and by about 0.3 e at most, in perchlorates, where our DFT code's match a calculation with all the electrons."}, "notes": ["Sites are numbered by element in the order of the structure's list, and are given only where an element's atoms differ by 0.05 e or more.", "A Bader charge is not an oxidation state: in a salt it's usually smaller, and in an alloy it also counts how the atoms share the space.", "Our own script averages the atoms' charges, and gives any maximum of the density on a bond between two like atoms of a non-metal or metalloid to those atoms."], "caution": "The crystal's structure or ground state is in some doubt; see the notes after the results.", "structure": {"cell": {"a": 12.48, "b": 5.612, "c": 5.637, "beta": 112.72}, "sites": [["Li", "4a", 0, 0.2323, 0], ["As", "4a", 0.2155, 0.283, 0.6711], ["Se", "4a", 0.0136, 0.2634, 0.5193], ["Se", "4a", 0.2574, 0.2869, 0.2768]], "relaxed_in": "r²SCAN", "starting_structure": "a measured one from the Crystallography Open Database"}, "values": {"mean_charges_e": {"Li": 0.9, "As": 0.54, "Se": -0.72}, "charges_of_unlike_sites_e": {"Se1": -0.89, "Se2": -0.56}, "mean_basin_volumes_Å3": {"Li": 4.1, "As": 20.5, "Se": 33.2}}, "ground_state": {"method": "r²SCAN", "program": "our DFT code", "energy_above_hull_meV_per_atom": 0, "magnetic_order": "none"}, "notes_on_the_results": {"notes": ["The remaining notes are on the crystal's structure and ground state.", "Learned potentials relaxed some other structures of this formula and put them higher, and DFT didn't calculate them, so one may still be lower.", "At its size, the gap in r²SCAN is typically 20 to 40% too narrow, by our tests, and can be under half the real one."]}, "run_times": {"this_property": ["Our DFT code, r²SCAN single point with Bader charges (8 atoms, 245 k-points): 26 s on 4 vCPUs (AMD EPYC)."]}}